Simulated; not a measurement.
{"formula": "In0.233Ca0.767Te", "space_group": "Fm-3m", "property": "random alloy", "of": {"alloy": "In1-xCaxTe", "x": 0.767}, "method": {"name": "r²SCAN+rVV10 on a special quasirandom cell of 60 atoms, at 0 K and without the entropy of mixing", "program": "The DFT code, and icet 4.0 for the arrangement", "known_error": "We have no test on such alloys, and in our tests on eight alloys of two metals, the mixing energy missed the measured or fitted one by 17 meV per atom on average, and by 48 in Cu–Au."}, "notes": ["In and Ca differ by an odd number of valence electrons. The cell has no spin and no defect to compensate that, where a real alloy may trap or compensate its carriers.", "Neither end member was found to have moments, and the cell was calculated without spin.", "The distances are means over each shared site's 6 nearest atoms.", "The formation energy is relative to fcc Ca, fcc In and trigonal Te."], "values": {"mixing_energy_meV_per_atom": 52.1, "interaction_parameter_eV_per_shared_site": 0.582, "formation_energy_eV_per_atom": -1.516, "density_g_per_cm3": 4.85, "volume_Å3_per_atom": 31.72, "volume_above_vegards_law_percent": 1.0, "mean_nearest_neighbour_distances_Å": {"In–Te": 3.16, "Ca–Te": 3.17}}, "structure": {"cell": {"a": 6.331}, "sites": [[{"In": 0.233, "Ca": 0.767}, "4a", 0, 0, 0], ["Te", "4b", 0.5, 0.5, 0.5]], "relaxed_in": "r²SCAN+rVV10", "starting_structure": "one between the relaxed InTe and CaTe, both begun in the structure of InTe, which is a measured one from the Crystallography Open Database"}, "ground_state": {"method": "r²SCAN+rVV10", "program": "dft", "energy_above_hull_meV_per_atom": 63}, "notes_on_the_results": {"notes": ["The cell has no gap in r²SCAN+rVV10, so HSE06 wasn't run.", "Among measured and predicted phases the hull is of CaTe (Fm-3m) and InTe (R3m), and lies 11 meV per atom below the end members in this structure, from which the mixing energy is taken.", "The mixing energy takes the end members on their usual meshes, and would be 52.5 meV per atom with them on the cell's own k-points. In our tests on small cells of metals, the k-points left errors of up to 4 meV per atom in the mixing energy.", "The structure is the supercell's average, in InTe's symmetry, and the atoms lie up to 0.13 Å from its sites. A learned potential took the relaxation's first steps, and DFT finished it."]}, "run_times": {"this_property": ["r²SCAN+rVV10 single point, 3 runs (2 atoms): from 7 s (1,024 k-points, light settings) to 9 s (5×5×5 k-mesh, spin-polarised) on 4 vCPUs (Intel Xeon), summing to 24 s.", "r²SCAN+rVV10 relaxation, 3 runs (2 atoms): from 10 s (12×12×12 k-mesh, spin-polarised, 5 steps) to 20 s (15×15×15 k-mesh, 4 steps) on 4 vCPUs, summing to 43 s.", "r²SCAN+rVV10 single point with band energies (2 atoms, 9×9×9 k-mesh, bands at 132 k-points): 8 s on 4 vCPUs (Intel Xeon).", "r²SCAN+rVV10 single point with density of states (2 atoms, 13×13×13 k-mesh): 8 s on 4 vCPUs (Intel Xeon).", "r²SCAN+rVV10+SOC single point with density of states (2 atoms, 13×13×13 k-mesh): 17 s on 4 vCPUs (Intel Xeon).", "The learned potential PET-MAD, first guess at the structure, which DFT may not use (2 atoms): 12 s on 4 vCPUs (AMD EPYC).", "r²SCAN+rVV10 single point, 5 runs (2 atoms): from 5 s (9×9×9 k-mesh) to 52 s (1,800 k-points) on 4 vCPUs, summing to 98 s.", "r²SCAN+rVV10 single point (60 atoms, 60 k-points): 2.0 min on 16 vCPUs (AMD EPYC).", "r²SCAN+rVV10 relaxation, 3 runs (2 atoms): from 5 s (5×5×5 k-mesh, 2 steps) to 8 s (4×4×4 k-mesh, 4 steps) on 4 vCPUs (Intel Xeon), summing to 21 s.", "r²SCAN+rVV10 relaxation (60 atoms, 3×3×3 k-mesh, 5 steps): 8.1 min on 16 vCPUs (Intel Xeon).", "r²SCAN+rVV10 single point with band energies, 4 runs (2 atoms, 5×5×5 k-mesh): from 3 s (bands at 48 k-points) to 7 s (bands at 12 k-points) on 4 vCPUs (Intel Xeon), summing to 23 s.", "The learned potential PET-MAD, relaxations of the shaken end members, with the choice of their supercell (60 atoms): 38 s on 4 vCPUs (AMD EPYC).", "icet and the learned potential PET-MAD, search for a special quasirandom structure, and its relaxation to start DFT from (60 atoms): 36 s on 4 vCPUs (AMD EPYC).", "Together these used 3.1 vCPU-hours.", "Of these, the runs added for a random alloy's supercell (methods run: r²SCAN+rVV10, a learned potential) used 3.0 vCPU-hours.", "A calculation may also rest on runs that weren't added for it.", "Its runs, timed or not, include those on its pure end members."]}}